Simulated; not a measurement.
{"series": "Cu adatoms on Co(0001), with a solute in a quarter of its top layer", "what_changes": "the solute", "about": "These values are gathered from the members' own records, and the series may have further members that aren't given here. A pair of members is compared in the methods that have both. The methods disagree on it if two put it in opposite orders, each by more than any stated margin, and it's otherwise too close to tell if one is within that margin. Signs are counted likewise. A percentage is null where the mean size is within the margin. Agreement between methods doesn't show that they're right.", "quantities": [{"quantity": "barrier for hopping, in the easiest direction, in eV", "methods_and_checks": [{"for": ["none"], "about": "Plane-wave PAW in the DFT code. Sites and paths were searched on a learned potential that was corrected to each member's first method, and were converged in every semilocal one, while any hybrid's values are single points. A barrier for hopping is the highest saddle on the lowest route that was found from the adatom's lowest site to a copy of it, less that site's energy. On flat faces, mostly of metals, r²SCAN+rVV10's barriers have a median error of 26% against 87 measurements, which misses our mark of 20%."}, {"for": ["Mg", "Al", "Si", "Ti", "Cr", "Mn", "Ni", "Cu", "Zn", "Ga", "Ge", "Zr", "Mo", "Ru", "Pd", "Ag", "In", "Sn", "Sb", "Ta", "W", "Ir", "Pt", "Au", "Pb", "Bi"], "about": "Plane-wave PAW in the DFT code. Sites and paths were searched on a learned potential that was corrected to each member's first method, and were converged in every semilocal one, while any hybrid's values are single points. A barrier for hopping is the highest saddle on the lowest route that was found from the adatom's lowest site to a copy of it, less that site's energy. On flat faces, mostly of metals, r²SCAN+rVV10's barriers have a median error of 26% against 87 measurements, which misses our mark of 20%. No strained, capped, alloyed or partly covered metal was among them."}], "members": [{"member": "none", "RPBE": 0.06, "r²SCAN+rVV10": 0.064}, {"member": "Mg", "RPBE": 0.549, "r²SCAN+rVV10": 0.641}, {"member": "Al", "RPBE": 0.301, "r²SCAN+rVV10": 0.416}, {"member": "Si", "RPBE": 0.088, "r²SCAN+rVV10": 0.144}, {"member": "Ti", "RPBE": 0.445, "r²SCAN+rVV10": 0.594}, {"member": "Cr", "RPBE": 0.304, "r²SCAN+rVV10": 0.482}, {"member": "Mn", "note": "Its own record lists a doubt.", "RPBE": 0.336, "r²SCAN+rVV10": 0.516}, {"member": "Ni", "RPBE": 0.072, "r²SCAN+rVV10": 0.077}, {"member": "Cu", "RPBE": 0.209, "r²SCAN+rVV10": 0.208}, {"member": "Zn", "RPBE": 0.353, "r²SCAN+rVV10": 0.368}, {"member": "Ga", "RPBE": 0.332, "r²SCAN+rVV10": 0.367}, {"member": "Ge", "RPBE": 0.286, "r²SCAN+rVV10": 0.312}, {"member": "Zr", "RPBE": 0.583, "r²SCAN+rVV10": 0.743}, {"member": "Mo", "RPBE": 0.252, "r²SCAN+rVV10": 0.352}, {"member": "Ru", "RPBE": 0.132, "r²SCAN+rVV10": 0.198}, {"member": "Pd", "RPBE": 0.277, "r²SCAN+rVV10": 0.355}, {"member": "Ag", "RPBE": 0.394, "r²SCAN+rVV10": 0.438}, {"member": "In", "RPBE": 0.478, "r²SCAN+rVV10": 0.531}, {"member": "Sn", "RPBE": 0.4, "r²SCAN+rVV10": 0.36}, {"member": "Sb", "note": "Its own record lists a doubt.", "RPBE": 0.301, "r²SCAN+rVV10": 0.337}, {"member": "Ta", "RPBE": 0.382, "r²SCAN+rVV10": 0.491}, {"member": "W", "RPBE": 0.177, "r²SCAN+rVV10": 0.275}, {"member": "Ir", "RPBE": 0.082, "r²SCAN+rVV10": 0.111}, {"member": "Pt", "RPBE": 0.136, "r²SCAN+rVV10": 0.203}, {"member": "Au", "RPBE": 0.273, "r²SCAN+rVV10": 0.282}, {"member": "Pb", "RPBE": 0.463, "r²SCAN+rVV10": 0.471}, {"member": "Bi", "note": "Its own record lists a doubt, and the adatom is only metastable on the surface. A rearranged structure has an adsorption energy of -2.87 eV in RPBE.", "RPBE": 0.417, "r²SCAN+rVV10": 0.424}], "agreement": {"margin": 0.02, "r²SCAN+rVV10 against RPBE": {"on_each_member's_sign": {"agree": 27, "disagree": 0}, "on_each_pair's_order": {"agree": 290, "disagree": 18, "too_close_to_tell": 43}, "mean_difference": 0.0621, "mean_absolute_difference_as_percent_of_the_mean_size": 21.8, "mean_absolute_difference_in_changes_between_members_as_percent_of_their_mean_size": 39.8}}}, {"quantity": "adsorption energy, in eV", "methods_and_checks": ["Plane-wave PAW in the DFT code. Sites and paths were searched on a learned potential that was corrected to each member's first method, and were converged in every semilocal one, while any hybrid's values are single points. An adsorption energy is from the clean slab and the free atom, and is negative where the atom binds. Against 26 measured adsorption energies of metal atoms, nearly all on metals, r²SCAN+rVV10's median error is 26% (0.53 eV; always guessing the measured median gives 15%), and it binds too strongly in 21. That misses our mark of 10%."], "members": [{"member": "none", "RPBE": -2.517, "r²SCAN+rVV10": -3.377}, {"member": "Mg", "RPBE": -2.883, "r²SCAN+rVV10": -3.637}, {"member": "Al", "RPBE": -2.602, "r²SCAN+rVV10": -3.356}, {"member": "Si", "RPBE": -2.368, "r²SCAN+rVV10": -3.009}, {"member": "Ti", "RPBE": -2.906, "r²SCAN+rVV10": -3.856}, {"member": "Cr", "RPBE": -2.719, "r²SCAN+rVV10": -3.648}, {"member": "Mn", "note": "Its own record lists a doubt.", "RPBE": -2.767, "r²SCAN+rVV10": -3.74}, {"member": "Ni", "RPBE": -2.496, "r²SCAN+rVV10": -3.299}, {"member": "Cu", "RPBE": -2.538, "r²SCAN+rVV10": -3.32}, {"member": "Zn", "RPBE": -2.556, "r²SCAN+rVV10": -3.289}, {"member": "Ga", "RPBE": -2.437, "r²SCAN+rVV10": -3.114}, {"member": "Ge", "RPBE": -2.275, "r²SCAN+rVV10": -2.888}, {"member": "Zr", "RPBE": -2.989, "r²SCAN+rVV10": -3.89}, {"member": "Mo", "RPBE": -2.78, "r²SCAN+rVV10": -3.604}, {"member": "Ru", "RPBE": -2.596, "r²SCAN+rVV10": -3.426}, {"member": "Pd", "RPBE": -2.581, "r²SCAN+rVV10": -3.488}, {"member": "Ag", "RPBE": -2.795, "r²SCAN+rVV10": -3.732}, {"member": "In", "RPBE": -2.644, "r²SCAN+rVV10": -3.396}, {"member": "Sn", "RPBE": -2.38, "r²SCAN+rVV10": -3.218}, {"member": "Sb", "note": "Its own record lists a doubt.", "RPBE": -2.185, "r²SCAN+rVV10": -2.991}, {"member": "Ta", "RPBE": -2.971, "r²SCAN+rVV10": -3.836}, {"member": "W", "RPBE": -2.818, "r²SCAN+rVV10": -3.635}, {"member": "Ir", "RPBE": -2.517, "r²SCAN+rVV10": -3.357}, {"member": "Pt", "RPBE": -2.468, "r²SCAN+rVV10": -3.309}, {"member": "Au", "RPBE": -2.627, "r²SCAN+rVV10": -3.564}, {"member": "Pb", "RPBE": -2.387, "r²SCAN+rVV10": -3.135}, {"member": "Bi", "note": "Its own record lists a doubt, and the adatom is only metastable on the surface. A rearranged structure has an adsorption energy of -2.87 eV in RPBE.", "RPBE": -2.191, "r²SCAN+rVV10": -3.02}], "agreement": {"margin": 0.02, "r²SCAN+rVV10 against RPBE": {"on_each_member's_sign": {"agree": 27, "disagree": 0}, "on_each_pair's_order": {"agree": 309, "disagree": 17, "too_close_to_tell": 25}, "mean_difference": -0.82, "mean_absolute_difference_as_percent_of_the_mean_size": 31.6, "mean_absolute_difference_in_changes_between_members_as_percent_of_their_mean_size": 40.8}}}, {"quantity": "barrier for exchange with a surface atom, in eV", "methods_and_checks": ["Plane-wave PAW in the DFT code. Sites and paths were searched on a learned potential that was corrected to each member's first method, and were converged in every semilocal one, while any hybrid's values are single points. In an exchange the adatom takes a surface atom's place, and that atom becomes the adatom. On flat faces, mostly of metals, r²SCAN+rVV10's barriers have a median error of 26% against 87 measurements, which misses our mark of 20%. No strained, capped, alloyed or partly covered metal was among them."], "members": [{"member": "Sb", "note": "Its own record lists a doubt.", "RPBE": 0.793, "r²SCAN+rVV10": 0.954}, {"member": "Pb", "RPBE": 0.884, "r²SCAN+rVV10": 0.899}, {"member": "Bi", "note": "Its own record lists a doubt, and the adatom is only metastable on the surface. A rearranged structure has an adsorption energy of -2.87 eV in RPBE.", "RPBE": 0.669, "r²SCAN+rVV10": 0.68}], "agreement": {"margin": 0.02, "r²SCAN+rVV10 against RPBE": {"on_each_member's_sign": {"agree": 3, "disagree": 0}, "on_each_pair's_order": {"agree": 2, "disagree": 1}, "mean_difference": 0.0623, "mean_absolute_difference_as_percent_of_the_mean_size": 8.0, "mean_absolute_difference_in_changes_between_members_as_percent_of_their_mean_size": 69.8}}}]}